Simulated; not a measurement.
{"title": "HCl breaking the Si–Si chain bond of (*Si)(*SiF)SiF₂, on Si(110), with one F on each top Si atom (after 1 F₂)", "sort": "cleavage of a chain bond", "process": "chemical etching, by neutral molecules or atoms in a vacuum, with no ions, light or solvent", "equation": "(*Si)(*SiF)SiF₂ + HCl(g) → (*Si)SiClF₂ + *SiHF", "notation": "A star marks an atom that is bound to the rest of the solid, a dot a dangling bond, and (g) one molecule or atom in the gas.", "surface": "Si(110), with one F on each top Si atom. It was made from the H-ended face, with F in place of each H. The surface had already been through (*Si)(*SiF)₂SiF + F₂(g) → (*Si)(*SiF)SiF₂ + *SiF₂. Each earlier step gave the lowest such product that a search found, whatever its barrier.", "molecules": ["HCl, hydrogen chloride"], "series": [{"series": "A molecule breaks one of a surface atom's bonds (the proton's relay: none; the surface: Si(110), with one F on each top Si atom; the site: 1; the bond: to *SiF (a chain bond); the atom's end groups: F₂; the atom's bonds to the solid: 2; the earlier steps: 1 × F₂)", "what_changes": "the etchant", "here": "HCl"}, {"series": "A molecule breaks one of a surface atom's bonds (the etchant: HCl; the proton's relay: none; the atom's end groups: F₂; the atom's bonds to the solid: 2; the earlier steps: 1 × F₂; the kind of bond: one to the solid)", "what_changes": "the surface and its site", "here": "Si(110), with one F on each top Si atom; site 1; (*Si)(*SiF)SiF₂; bond to *SiF (a chain bond)"}, {"series": "A molecule breaks one of a surface atom's bonds (the etchant: HCl; the proton's relay: none; the surface: Si(110), with one F on each top Si atom; the site: 1; the atom's end groups at first: F; the kind of bond: one to the solid; the earlier steps' gas: F₂)", "what_changes": "the number of earlier steps on that atom", "here": "1, (*Si)(*SiF)SiF₂, bond to *SiF (a chain bond)"}], "method": {"slab": "The slab was cut from the bulk crystal, with 5 atomic layers and an H-capped back. The lowest layer and its H are held. For this record DFT relaxed all but the 24 held atoms of the slab's 86 (Si₆₀H₁₂F₁₄), in a periodic cell of 11.53 by 10.87 Å at 90° (1.25 nm²) that is 25 Å high. The cell's sides and the held atoms' places were set beforehand, with our DFT code, another plane-wave PAW code.", "dft": "Plane-wave PAW DFT in VASP 6.6.1, with a cutoff of 500 eV, a 2×2 mesh of k-points shifted from Γ by 0.5 and 0.5 of a step, Gaussian smearing of 0.01 eV and a dipole correction. Each gas is one molecule in a box, at the same cutoff. The PAW datasets are VASP's Cl_h, F_GW_new, H_GW and Si, whose projectors are applied in real space on slabs. Structures were converged on r²SCAN+rVV10's own forces, to 0.03 eV/Å unless a doubt says otherwise, by our optimiser, in which a learned potential only chooses the next point. Each energy is then a single point from a fresh start, with its total moment held at a whole number. Where a closed shell on a slab had orbitals that polarise easily, or a narrow gap, a start with opposed moments was tried too, and a triplet if that won, if the gap was narrow or, in r²SCAN+rVV10, if one atom had filled and empty levels close together. A molecule with a small gap was tried at other total moments. Other methods began from r²SCAN+rVV10's moments, and on a slab kept an open shell's total. The lowest state is given, and that search can miss a lower one. The values in HSE06-D3(BJ), rev-vdW-DF2 and RPBE are such single points on r²SCAN+rVV10's structures, and not those methods' own minima or saddles. RPBE has no dispersion term, so can put a state that dispersion binds, as it does a large adsorbed molecule, far too high. Short launches in RPBE start each run, seed its spins, and print the charges of r²SCAN+rVV10's orbitals, which they then hold still. Their energies and forces, of which VASP can warn, aren't used. HSE06's exact exchange is on VASP's coarser grid (PRECFOCK = Fast), which by an estimate puts about 1% of such cases off by 0.02 to 0.05 eV, or over 10% of a small value.", "search": "Paths were searched with the potential PET-MAD (PET-MAD-S 1.6, learned from r²SCAN without spin), with D3(BJ) added. From 1 choice of reacting atoms it relaxed 97 poses with the bonds half made, tried to climb from 3 of them to saddles, and drove the bonds from 10 other starts, and found 6 paths, repeats included. 3 of the lowest paths were then tried in DFT. The record gives one that runs downhill from the gas if there is one, and otherwise the lowest, preferring those without side reactions. Each saddle has a negative curvature in DFT, and was followed down on both sides. A lower path, or another reaction altogether, may exist. Any barrier between the gas and the path's start wasn't searched for in DFT. Beside those counts, a second search from 22 new starts, with another learned potential, offered DFT one further path. The path that is given came from it. The lowest product was also sought by a second search, from new starts.", "clusters": "A value “on a cluster” is the slab's in HSE06-D3(BJ), plus the named method's less HSE06-D3(BJ)'s on H13ClF4Si6, which is cut from each structure around the reacting atoms, with H on its 12 cut bonds. A gas is its own cluster. Those runs are PySCF's, all-electron and scalar-relativistic (X2C), with density fitting and no counterpoise correction. The functionals are in x2c-TZVPPall with added diffuse functions, and the VV10 and rVV10 terms are evaluated on densities that were converged without them. Whatever the cluster leaves out, such as most of a molecule's binding by dispersion, stays the hybrid's. As a test of the cut, the change from r²SCAN+rVV10 to HSE06-D3(BJ) in the barrier differs by 0.00 eV between cluster and slab, or 0% of that value. In six steps of deposition, ωB97M-V's values on a cluster lay a mean 0.07 eV (6%) from its values on the whole slab in our DFT code, mostly binding more, and 0.19 eV (25%) for one adsorption.", "zero_point_terms": "They are harmonic, from the vibrations of 10 atoms at and around the reacting bonds, with all the others held. DFT's are from central differences of 0.03 Å, which soften the turning of an X–H, so that a free H₂'s or HF's reads up to about 200i cm⁻¹. "}, "known_errors": ["Where 17 saddles from the same search were set against experiments, mostly for small molecules on silicon and metals, r²SCAN+rVV10's energy from the gas was off by 0.38 eV on average (70% of their mean size), and too low in 16. Against seven measured activation energies of eliminations from silanes, halodisilanes and germanes in the gas, r²SCAN+rVV10 with zero-point terms was off by 0.18 eV on average (8%), and missed our mark on the changes between like reactions (0.28 eV off, or about 100% of their mean size). On those molecules ωB97M-V (7%) and CCSD(T) (5%) met our marks. The highest step of one atom's removal didn't predict the measured activation energies of eight whole etches of Si and SiO₂, and missed our mark. Three of those, all by halogens or their atoms, had a stage for which no path to a stable product was found, and the other five were off by 0.8 eV on average (about 80%). These checks, and any counts of repeated searches, are from calculations in our DFT code, another code. The quickest 26 of 28 steps that were searched afresh in both codes had the same sort of outcome, though in one a search found only a part of the path. Their r²SCAN+rVV10 barriers and other energies differed by a mean 0.018 eV (under 2%), and by at most 0.05 eV but for two reaction energies (0.13 and 0.28 eV), whose searches probably found different products. The other 2 weren't compared.", "In a random 44 steps with a whole barrier, a harder search from another seed moved that by a mean 0.04 eV (3%), and lowered no highest saddle by over 0.05 eV, but in two it found only a barrier 0.3 or 0.5 eV (5 or 48%) higher. Of eight with a partial or stray path, it lowered one by 1.05 eV (75% of those barriers' mean). Of 11 with no barrier, it gave a saddle in one. ", "Energies are electronic ones, extrapolated to no smearing, with no zero-point, thermal or entropy terms and no spin–orbit coupling. They hold for this slab and coverage, and the slab's size wasn't varied for this case.", "A surface that earlier steps prepared may not be in its lowest form. ", "An earlier step can leave the site far uphill, by up to 4 eV on diamond and SiC and about 1 eV on H-ended (110) faces of Si and Ge. The next step can relieve that strain, which may then be half or more of its reaction energy."], "reacting_bonds": {"mechanism_searched": "The reacting Si atom gains Cl, and the Si atom from which it parts gains H.", "site_and_mechanism": "directly", "bonds_to_form": ["Si49–Cl87", "Si56–H88"], "bonds_to_break": ["Cl87–H88", "Si49–Si56"]}, "outcome": "One saddle was found on the path.", "values": [{"quantity": "barrier", "definition": "The energy of the saddle less that of the path's start.", "eV": {"r²SCAN+rVV10": 1.62, "HSE06-D3(BJ)": 1.75, "rev-vdW-DF2": 1.56, "RPBE": 1.76, "ωB97M-V on a cluster": 1.93}, "agreement": "The slab's 3 methods with dispersion span 0.19 eV, or 12% of r²SCAN+rVV10's value.", "zero_point_term_to_add_eV": {"r²SCAN+rVV10": -0.05}}, {"quantity": "saddle's energy from the gas", "definition": "The energy of the saddle less that of the reactants apart. It's negative where the saddle lies below the gas's level.", "eV": {"r²SCAN+rVV10": 1.36, "HSE06-D3(BJ)": 1.53, "rev-vdW-DF2": 1.33, "RPBE": 1.85, "ωB97M-V on a cluster": 1.68}, "agreement": "The slab's 3 methods with dispersion agree on the sign, and span 0.20 eV, or 15% of r²SCAN+rVV10's value. RPBE, without dispersion, has the same sign as r²SCAN+rVV10.", "zero_point_term_to_add_eV": {"r²SCAN+rVV10": -0.01}}, {"quantity": "reverse barrier", "definition": "The energy of the saddle less that of the path's end.", "eV": {"r²SCAN+rVV10": 1.8, "HSE06-D3(BJ)": 1.87, "rev-vdW-DF2": 1.6, "RPBE": 1.32, "ωB97M-V on a cluster": 2.16}, "agreement": "The slab's 3 methods with dispersion span 0.27 eV, or 15% of r²SCAN+rVV10's value.", "zero_point_term_to_add_eV": {"r²SCAN+rVV10": -0.1}}, {"quantity": "largest rise", "definition": "Each method's own largest rise from one state to a later one, between the reactants and the products, among the states that it calculated. In r²SCAN+rVV10 it's from the path's start to the saddle.", "eV": {"r²SCAN+rVV10": 1.62, "HSE06-D3(BJ)": 1.75, "rev-vdW-DF2": 1.56, "RPBE": 1.85, "ωB97M-V on a cluster": 1.93}, "agreement": "The slab's 3 methods with dispersion span 0.19 eV, or 12% of r²SCAN+rVV10's value.", "zero_point_term_to_add_eV": {"r²SCAN+rVV10": -0.05}}, {"quantity": "adsorption energy", "definition": "The energy of the path's start less that of the reactants apart. It's negative where the gas binds, before it reacts. Only places near the reacting sites were searched.", "eV": {"r²SCAN+rVV10": -0.27, "HSE06-D3(BJ)": -0.22, "rev-vdW-DF2": -0.23, "RPBE": 0.09, "ωB97M-V on a cluster": -0.25}, "agreement": "The slab's 3 methods with dispersion agree on the sign, and span 0.05 eV, or 19% of r²SCAN+rVV10's value. RPBE, without dispersion, has the opposite sign to r²SCAN+rVV10.", "zero_point_term_to_add_eV": {"r²SCAN+rVV10": 0.04}}, {"quantity": "reaction energy", "definition": "The energy of the path's end less that of the reactants apart. It's negative where the step releases energy. The product is the minimum in which this path ends, and may not be the lowest.", "eV": {"r²SCAN+rVV10": -0.44, "HSE06-D3(BJ)": -0.34, "rev-vdW-DF2": -0.27, "RPBE": 0.53, "ωB97M-V on a cluster": -0.48}, "agreement": "The slab's 3 methods with dispersion agree on the sign, and span 0.17 eV, or 39% of r²SCAN+rVV10's value. RPBE, without dispersion, has the opposite sign to r²SCAN+rVV10.", "zero_point_term_to_add_eV": {"r²SCAN+rVV10": 0.1}}], "rate_constants": {"about": "log₁₀ of rates in s⁻¹ over one saddle at one site, by harmonic transition-state theory. Each takes its method's energies, and r²SCAN+rVV10's quantum vibrations of the atoms that the zero-point terms cover, with those under 50 cm⁻¹ raised to that. The spread is that of the methods with dispersion. It isn't the whole error, since tunnelling, other paths, anharmonic motion and the other atoms' entropy are left out. None is given where a barrier is too low for the theory, or from a molecule that the method binds by under 3kT. They haven't been checked against measurements, and aren't rates of growth or etching.", "tables": [{"of": "From the gas over the saddle. It's for a free site and an ideal gas at 1 Torr, and holds while adsorbed molecules mostly desorb again. None is given where they would mostly fill the site. ", "rates": [{"celsius": 25, "log10_per_second": {"r²SCAN+rVV10": -20.2, "HSE06-D3(BJ)": -23.2, "rev-vdW-DF2": -19.7, "RPBE": -28.5, "ωB97M-V on a cluster": -25.7}, "spread_in_decades": 6.0}, {"celsius": 250, "log10_per_second": {"r²SCAN+rVV10": -10.4, "HSE06-D3(BJ)": -12.1, "rev-vdW-DF2": -10.2, "RPBE": -15.2, "ωB97M-V on a cluster": -13.6}, "spread_in_decades": 3.4}, {"celsius": 600, "log10_per_second": {"r²SCAN+rVV10": -5.1, "HSE06-D3(BJ)": -6.1, "rev-vdW-DF2": -5.0, "RPBE": -8.0, "ωB97M-V on a cluster": -7.0}, "spread_in_decades": 2.0}]}, {"of": "From the path's start over the saddle. The molecule can desorb instead, so this doesn't rank gases by how readily they react. ", "rates": [{"celsius": 25, "log10_per_second": {"r²SCAN+rVV10": -14.9, "HSE06-D3(BJ)": -17.1, "rev-vdW-DF2": -13.9, "RPBE": null, "ωB97M-V on a cluster": -20.1}, "spread_in_decades": 6.2}, {"celsius": 250, "log10_per_second": {"r²SCAN+rVV10": -3.6, "HSE06-D3(BJ)": -4.8, "rev-vdW-DF2": -3.0, "RPBE": null, "ωB97M-V on a cluster": -6.6}, "spread_in_decades": 3.6}, {"celsius": 600, "log10_per_second": {"r²SCAN+rVV10": 2.4, "HSE06-D3(BJ)": null, "rev-vdW-DF2": null, "RPBE": null, "ωB97M-V on a cluster": null}}]}, {"of": "Backwards from the path's end over the saddle. ", "rates": [{"celsius": 25, "log10_per_second": {"r²SCAN+rVV10": -15.6, "HSE06-D3(BJ)": -16.8, "rev-vdW-DF2": -12.2, "RPBE": -7.6, "ωB97M-V on a cluster": -21.8}, "spread_in_decades": 9.6}, {"celsius": 250, "log10_per_second": {"r²SCAN+rVV10": -3.1, "HSE06-D3(BJ)": -3.7, "rev-vdW-DF2": -1.1, "RPBE": 1.5, "ωB97M-V on a cluster": -6.6}, "spread_in_decades": 5.5}, {"celsius": 600, "log10_per_second": {"r²SCAN+rVV10": 3.7, "HSE06-D3(BJ)": 3.3, "rev-vdW-DF2": 4.8, "RPBE": 6.4, "ωB97M-V on a cluster": 1.6}, "spread_in_decades": 3.2}]}]}, "notes": ["A separate search over sites and conformers found no product of this equation alone that lies more than 0.05 eV below this path's."], "states": {"about": "All of these are r²SCAN+rVV10's, unless a key names another method. An atom's number is its place in the cell, and a bonded neighbour is any atom within about 1.3 times the sum of the covalent radii, which at a saddle can be a mere contact. Energies count from the surface before the step, with any arriving gas far away. An imaginary wavenumber is from DFT's curvature along a direction that the optimiser's model gave, so its size is roughly a lower limit. Stiff vibrations are the harmonic ones above 1300 cm⁻¹, of the atoms around the reacting bonds alone. A slab's gap and edges are those of the whole thin slab at its k-points, surface states and underside included, so they aren't the material's own. Those points omit Γ, so they can overstate even the slab's gap, and serve only to compare states. Where a molecule has no bound empty level, its LUMO is a state of its box. The dipole is the whole cell's, and is positive where its positive end is on top. Bader's charges are left out where their basins were doubtful, and on a slab with covalent bonds between like atoms, where their signs can mislead. Hirshfeld's are on another scale, and are usually several times smaller. ", "in_order": [{"state": "the surface before the step", "is": "a minimum", "lengths_Å": {"Si49–Si56": 2.36}, "bonded_neighbours_Å": {"Si49": "F73 1.59, F85 1.60, Si46 2.34, Si56 2.36", "Si56": "F80 1.60, Si53 2.36, Si49 2.36, Si38 2.36"}, "hirshfeld_charges_e": {"Si49": 0.32, "Si56": 0.19}, "gap_eV": {"r²SCAN+rVV10": 2.02, "HSE06-D3(BJ)": 2.45}, "band_edges_from_the_vacuum_eV": {"r²SCAN+rVV10": {"highest_filled": -7.08, "lowest_empty": -5.07}, "HSE06-D3(BJ)": {"highest_filled": -7.45, "lowest_empty": -4.99}}, "dipole_e_Å": -1.25}, {"state": "the arriving gas", "is": "a molecule of HCl", "lengths_Å": {"Cl87–H88": 1.28}, "stiff_vibrations_per_cm": [2979], "bonded_neighbours_Å": {"Cl87": "H88 1.28", "H88": "Cl87 1.28"}, "hirshfeld_charges_e": {"Cl87": -0.11, "H88": 0.11}, "homo_lumo_gap_eV": {"r²SCAN+rVV10": 7.79, "HSE06-D3(BJ)": 8.3}}, {"state": "the path's start", "is": "a minimum", "energy_eV": -0.27, "lengths_Å": {"Si49–Cl87": 3.35, "Si56–H88": 3.4, "Cl87–H88": 1.28, "Si49–Si56": 2.36}, "stiff_vibrations_per_cm": [2942], "bonded_neighbours_Å": {"Si49": "F73 1.59, F85 1.60, Si46 2.35, Si56 2.36", "Si56": "F80 1.61, Si53 2.36, Si38 2.36, Si49 2.36", "Cl87": "H88 1.28", "H88": "Cl87 1.28"}, "hirshfeld_charges_e": {"Si49": 0.3, "Si56": 0.17, "Cl87": -0.04, "H88": 0.12}, "gap_eV": {"r²SCAN+rVV10": 2.02, "HSE06-D3(BJ)": 2.45}, "dipole_e_Å": -1.14}, {"state": "the saddle", "is": "a saddle", "energy_eV": 1.36, "lengths_Å": {"Si49–Cl87": 2.42, "Si56–H88": 1.78, "Cl87–H88": 1.63, "Si49–Si56": 2.65}, "angles_deg": {"H88–Cl87–Si49": 45, "Si56–Si49–Cl87": 84, "Cl87–H88–Si56": 168, "Si49–Si56–H88": 40}, "imaginary_wavenumber_per_cm": 689, "stiff_vibrations_per_cm": [1539], "bonded_neighbours_Å": {"Si49": "F73 1.60, F85 1.61, F86 2.08, H88 1.71, Cl87 2.42, Si46 2.47, Si56 2.65", "Si56": "F80 1.61, H88 1.78, Si53 2.32, Si38 2.36, Si49 2.65", "Cl87": "H88 1.63, Si49 2.42", "H88": "Cl87 1.63, Si49 1.71, Si56 1.78"}, "hirshfeld_charges_e": {"Si49": 0.33, "Si56": 0.19, "Cl87": -0.07, "H88": -0.01}, "gap_eV": {"r²SCAN+rVV10": 2.0, "HSE06-D3(BJ)": 2.43}, "dipole_e_Å": -1.34, "other_bonds_since_the_reactants": "Si49–F86 formed"}, {"state": "the path's end", "is": "a minimum", "energy_eV": -0.44, "lengths_Å": {"Si49–Cl87": 2.02, "Si56–H88": 1.48, "Cl87–H88": 2.82, "Si49–Si56": 3.58}, "stiff_vibrations_per_cm": [2207], "bonded_neighbours_Å": {"Si49": "F85 1.59, F73 1.60, Cl87 2.02, Si46 2.41", "Si56": "H88 1.48, F80 1.59, Si38 2.31, Si53 2.33", "Cl87": "Si49 2.02", "H88": "Si56 1.48"}, "hirshfeld_charges_e": {"Si49": 0.4, "Si56": 0.2, "Cl87": 0.0, "H88": -0.11}, "gap_eV": {"r²SCAN+rVV10": 2.0, "HSE06-D3(BJ)": 2.44}, "dipole_e_Å": -1.15}]}, "structures": {"about": "Positions in Å of the reacting groups and the atoms that hold them, with the vacuum along +z. The minima and saddles are r²SCAN+rVV10's. The slab is periodic in its plane, so two bonded atoms may be printed a cell apart.", "the path's start": "Si38 3.88 6.75 12.95; Si46 5.72 2.66 12.91; Si49 5.39 3.63 15.02; Si53 1.93 4.10 14.89; Si56 3.88 5.43 14.92; F73 4.55 2.50 15.79; F80 3.87 6.51 16.11; F85 6.80 3.52 15.77; F86 6.68 5.97 15.80; Cl87 4.85 4.48 18.22; H88 4.93 5.75 18.14", "the saddle": "Si38 3.90 6.73 12.93; Si46 5.67 2.79 13.09; Si49 5.50 3.65 15.40; Si53 1.83 4.03 14.85; Si56 3.65 5.47 14.91; F73 4.54 2.45 15.83; F80 3.41 6.65 15.98; F85 6.98 3.13 15.77; F86 6.49 5.46 15.18; Cl87 5.35 4.48 17.66; H88 4.62 4.83 16.25", "the path's end": "Si38 3.77 6.90 12.85; Si46 5.79 2.61 13.17; Si49 5.89 2.85 15.57; Si53 1.85 4.12 14.82; Si56 3.69 5.54 14.70; F73 5.77 1.30 15.93; F80 3.92 6.43 16.01; F85 7.36 3.15 16.07; F86 6.53 5.46 15.55; Cl87 4.62 3.65 16.93; H88 4.83 4.69 14.32"}, "run_times": ["search for the lowest product with the learned potential PET-MAD and D3(BJ), 2 runs (86 to 88 atoms): 175 to 288 s each on 16 vCPUs (AMD EPYC).", "relaxations with the learned potential PET-MAD and D3(BJ) (86 atoms): 200 s on 8 vCPUs (AMD EPYC).", "search for the step's paths with the learned potential PET-MAD and D3(BJ) (88 atoms): 2,003 s on 16 vCPUs (AMD EPYC).", "starts for a second search with the learned potential PET-MAD and D3(BJ) (88 atoms): 298 s on 8 vCPUs (AMD EPYC).", "searches for saddles and their ends with a learned potential, and not DFT (88 atoms): 196 s on one shared H100.", "single points on a second search's paths with the learned potential PET-MAD and D3(BJ) (88 atoms): 34 s on 4 vCPUs (AMD EPYC).", "first guesses at the step's saddles with the learned potential PET-MAD and D3(BJ) (88 atoms): 260 s on 16 vCPUs (AMD EPYC).", "relaxations with a learned potential, and not DFT (88 atoms): 35 s on one shared H100.", "checks of the proposed structures with the learned potential PET-MAD and D3(BJ) (88 atoms): 23 s on 8 vCPUs (AMD EPYC).", "single points of a molecule or a capped cluster in HSE06-D3(BJ), ωB97M-V, r²SCAN+rVV10, in a triple-zeta basis, in PySCF, 2 runs (2 to 22 atoms): 6 to 207 s each on 8 vCPUs (AMD EPYC).", "single points of a molecule or a capped cluster in HSE06-D3(BJ), ωB97M-V, r²SCAN+rVV10, in a triple-zeta basis, in PySCF, 3 runs (24 atoms): 172 to 410 s each on 16 vCPUs (AMD EPYC)."]}